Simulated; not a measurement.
{"formula": "BaIrO4", "space_group": "P-1", "property": "magnetic ground state among collinear orders", "method": {"name": "r²SCAN", "program": "The DFT code, and the DFT code for spin–orbit coupling, in r²SCAN's locally collinear form", "known_error": "On insulators without a U in our tests, it told rightly whether a magnet has a net moment or is an antiferromagnet in 124 of 135, missed measured ordered moments by 0.4 μB on average, and gave an order to 9 of 22 that really have none. Its competing phases and elements may have used one too. Put on one zero, their energies agreed within 0.13 meV per atom in nine of ten, but about one magnetic run in fifty ended in another state."}, "notes": ["The moments are spins alone, and a site's is that within a sphere whose radius is about 0.4 of its atom's shortest bond. That holds only a third to three quarters of a 4d or 5d ion's spin.", "A label such as O2 counts that element's sites, in the structure's order.", "The values with spin–orbit coupling rest on a further run, with no atom moved and the spins started along c. All the others leave it out.", "The magnetic orders were compared without spin–orbit coupling, which is strong on Ir, and can change which is lowest."], "caution": "Some of these results are doubtful; see the notes after them.", "structure": {"cell": {"a": 5.677, "b": 6.207, "c": 6.346, "alpha": 102.33, "beta": 109.86, "gamma": 100.52}, "sites": [["Ba", "2i", 0.1447, 0.2479, 0.3365], ["Ir", "2i", 0.4966, 0.2516, 0.9962], ["O", "2i", 0.2091, 0.139, 0.7269], ["O", "2i", 0.3077, 0.9627, 0.0667], ["O", "2i", 0.3224, 0.6602, 0.6849], ["O", "2i", 0.3229, 0.5075, 0.0783]], "relaxed_in": "r²SCAN", "starting_structure": "a calculated one from the Alexandria database"}, "values": {"magnetic_order": "antiferromagnetic", "kind_of_order_is_decided_in_this_method": false, "net_moment_μB_per_formula_unit": 0.0, "site_moments_μB": {"Ir": [0.32, -0.32], "O2": [0.06, -0.06], "O1": [0.18, -0.18], "O3": [0.14, -0.14]}, "with_spin_orbit": {"sizes_of_spin_moments_μB": {"Ir": 0.3, "O": {"from": 0.04, "to": 0.18}}}, "without_it_on_the_same_k_points": {"sizes_of_spin_moments_μB": {"Ir": 0.33, "O": {"from": 0.02, "to": 0.18}}}, "list_of_orders": [{"order": "the ground state's order (spins opposed in half of the Ir–Ir pairs at 3.10 Å and half at 6.02 Å)", "energy_meV_per_magnetic_atom": -0.7}, {"order": "spins opposed in none of the Ir–Ir pairs at 3.10 Å and all at 6.02 Å", "energy_meV_per_magnetic_atom": -0.2}, {"order": "parallel spins", "energy_meV_per_magnetic_atom": 0}, {"order": "spins opposed in half of the Ir–Ir pairs at 3.10 Å and all at 6.02 Å", "energy_meV_per_magnetic_atom": 0.5}, {"order": "spins opposed in all of the Ir–Ir pairs at 3.10 Å and none at 6.02 Å", "energy_meV_per_magnetic_atom": 2.7}]}, "ground_state": {"method": "r²SCAN", "program": "The DFT code, and the DFT code for spin–orbit coupling, in r²SCAN's locally collinear form", "energy_above_hull_meV_per_atom": 71}, "notes_on_the_results": {"notes": ["By their coarse meshes of k-points, the list's energies can be several meV off.", "The crystal's relaxation began in space group C2/c with 12 atoms in the primitive cell, and didn't keep that symmetry.", "The magnetic order is undecided, since the lowest states are too close to rank with confidence. One of them has a net moment of 1.0 μB per formula unit, and the values are for another. Spins are parallel out to 3.07 Å, and opposed in all of the Ir–Ir pairs at 3.14 Å. The spins form (1 −1 0) layers 2.3 Å apart, two up and two down.", "This is the lowest state found from 23 collinear starts. The list's distances and energies, per Ir, are from rougher runs with fewer k-points, on one structure from earlier in the search, far from the final one. With the two compared states relaxed and with the full k-points, this state lies 0.6 meV per Ir below parallel spins. In the rougher runs, an opposed order at −0.3 meV per Ir has a gap in r²SCAN that is 0.15 eV wider than parallel spins'. The list leaves out further states, from +3.0 up.", "Parallel spins gain 15.0 meV per Ir by a distortion that changes the crystal's symmetry, to which an opposed order led, and the comparison allows for that.", "Without a U, the gap in r²SCAN of a compound with moments on an open d shell can be several times too narrow.", "The two runs' gaps are 0.59 eV with the coupling and 0.57 eV without it, and the gap that is given adds that change to the ground state's own.", "With spin–orbit coupling, Ir's spin density can point many ways within each atom, and r²SCAN has no unique form for that. The run with it takes the locally collinear form, which follows the spin's direction at each point. The gap and Ir's spin can depend strongly on that choice, and on the code. The projected form, which is the DFT code's default and takes only the spin along one axis, tends to give narrower gaps, and the multicollinear form wider ones. None is known to be the most accurate.", "The integral of the spin density's size, whatever its direction, is 1.07 μB per formula unit with the coupling and 1.06 without it."]}}